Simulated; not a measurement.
{"material": "amorphous SiO₂/largely crystalline HfO₂ with an oxide layer of Sm, at 3.6×10¹⁴ cations/cm²", "family": "thinner and thicker dipole layers between amorphous silica and largely crystalline hafnia", "design": {"dopant": "Sm", "codopant": null, "share": 50, "cations": 4}, "added_cations_1e14_per_cm2": {"Sm": 3.63}, "method": "Learned potentials made this structure. NEP89 quenched the two films, and PET-MAD relaxed them, and then, with every mass set to 25 u, melted the middle of the stack at 5000 K, held it at 3200 K for 4.5 ps, cooled it to 1400 K in 9 ps and then to 100 K, and relaxed it. r²SCAN in our DFT code at 500 eV (PAW, Γ point, dipole correction) then relaxed it for up to 12 steps, towards 0.12 eV/Å. Atoms tagged 0 stayed where the potentials put them, and those tagged 2 moved as one body. The undoped stacks' and crystalline oxides' values were calculated beforehand in our DFT code, with the same PAW files. A threshold shift is the vacuum step of a blank, which is the same stack with a layer of HfO₂, less this stack's. The learned potential is poor for open 4f shells, so it melted Y in place of Sm, and only the DFT relaxation tells the two apart. There Sm is trivalent, with its 4f electrons held in the core, so their levels are left out of the gap. The blank's layer has as many cations as this one. What HSE06 adds to the blank is taken from a blank with eight. No cell was tested for whether bonds still join the silica to the hafnia.", "check_against_measurements": "At this dose the method failed its check. With La, Al and Y, mean shifts from the blank were 0.165 V off, where predicting no shift gives 0.166, though the three came out in the measured order. From the stack with no layer, which wasn't the check's zero, they were 0.05 V off. The measured values were interpolated or scaled from other doses, and the other elements and quantities are unchecked at this one. No measured shift was compared for Sm.", "limits": "There is no silicon channel, gate metal or fixed charge, and the layer was put at the interface by hand. The potentials have no explicit long-range electrostatics. PET-MAD's energies favour large dipoles more than r²SCAN's do, so it probably exaggerates differences between layers. The slab's free faces can set its gap. The melt's height is fixed by an assumed volume for each oxide, which the added thickness mostly repeats.", "note": "This is one small glass. Its step scatters from glass to glass by 0.6 to 1.2 V, depending on the layer, so only the mean of many is a prediction. A state's shares are as our DFT code divides it among the atoms, and another division would give other shares.", "caution": "Some of these results are doubtful; see the notes after them.", "zero_of_the_shifts": "The blank only adds HfO₂ to HfO₂, which should shift nothing, yet its vacuum step lies 0.21 ± 0.05 V from that of the stack with no layer, for an unknown cause. So the zero of these shifts is unsure by about that much, and those from the blank were mostly more negative than the measured ones.", "threshold_shift_of_all_cells_V": {"mean": -0.344, "standard_error": 0.074, "cells": 128, "mean_from_the_stack_with_no_layer": -0.13}, "r2SCAN": {"vacuum_step_hafnia_less_silica_eV": -1.087, "slab_gap_eV": 4.267, "highest_filled_state_shares": {"O": 0.93, "Si": 0.01, "Hf": 0.03, "Sm": 0.03}, "lowest_empty_state_shares": {"O": 0.39, "Si": 0.0, "Hf": 0.61, "Sm": 0.0}, "threshold_shift_V": -0.615, "largest_force_left_eV_per_angstrom": 0.051, "dopants": {"Sm": {"effective_coordination_number": 5.25, "oxygen_bond_angstrom": 2.321, "share_of_its_oxygens_on_Si": 0.7, "share_of_its_oxygens_on_Hf": 0.45}}, "Si_O_Si_bridges": 42, "oxygens_on_one_Si": 12, "O_O_bonds": 0}, "structure_from_the_learned_potentials": {"cell_angstrom": [10.5, 10.5, 28.0], "elements": "O Si Si O O Si Si O O Si O O Si O O O O O Si O O O O O O O O O Si O O Si O O O Si Si O O O Si O O O Si O O Si O O Si Si Si O Si O O O O Si O O Si Si Si O Si Si O O O O O O Hf O Hf Hf O O O O Hf Hf O Hf O O O O O O Hf Hf O O Hf Hf O O Hf O O Hf Hf O O O O Hf Hf O O Hf O O Hf O O O O O Hf O O Hf O Hf O Hf O O O O Hf O O O Hf O O O O Hf O Sm O Sm O O O Sm Sm O", "tags": "0111010000010110100011110101010100000000111101111010001110010101110110011122112221212211122212112211221222211112112111221212121112222212112211211111111111", "positions_angstrom": [[0.079, 10.281, 7.841], [8.985, 3.824, 13.42], [8.102, 6.823, 13.111], [0.612, 3.502, 10.017], [1.404, 2.57, 7.637], [6.883, 3.701, 9.181], [5.028, 10.358, 7.205], [2.867, 2.865, 5.527], [10.083, 4.404, 7.861], [9.795, 4.608, 6.249], [2.537, 8.238, 8.609], [8.376, 3.464, 9.772], [1.362, 2.436, 6.016], [9.476, 9.812, 12.052], [4.279, 9.576, 11.196], [9.0, 10.304, 5.682], [8.288, 7.538, 11.653], [5.268, 10.115, 8.784], [1.043, 3.939, 8.437], [8.203, 4.44, 5.898], [8.721, 9.243, 9.583], [5.658, 5.284, 11.638], [1.496, 0.149, 12.623], [0.782, 9.204, 10.286], [4.459, 1.349, 6.902], [0.99, 8.128, 12.66], [0.972, 0.906, 5.625], [5.715, 7.662, 10.051], [0.024, 10.211, 6.204], [3.569, 3.504, 11.598], [4.045, 9.175, 6.672], [5.155, 3.65, 11.602], [6.815, 3.069, 7.681], [0.403, 8.743, 5.682], [2.076, 5.134, 8.042], [9.358, 0.05, 8.893], [3.682, 5.298, 8.264], [0.218, 3.483, 5.489], [10.279, 6.094, 5.799], [7.656, 1.917, 5.562], [5.55, 6.061, 10.197], [1.445, 5.636, 12.898], [8.188, 5.17, 12.876], [4.059, 0.151, 13.829], [0.621, 7.326, 6.422], [4.046, 5.566, 9.786], [7.991, 3.327, 14.594], [5.456, 9.304, 10.195], [6.791, 9.684, 11.203], [2.228, 7.192, 6.212], [0.588, 9.498, 11.915], [4.264, 2.882, 6.373], [7.805, 0.562, 6.427], [8.265, 0.832, 7.972], [9.633, 2.758, 10.428], [5.824, 3.041, 10.214], [6.602, 5.316, 9.178], [6.435, 10.212, 6.423], [4.238, 3.925, 7.63], [1.974, 6.943, 12.088], [4.31, 6.599, 7.511], [1.475, 6.758, 10.494], [3.308, 7.849, 7.221], [2.458, 0.597, 13.942], [1.155, 7.888, 9.343], [9.771, 1.201, 10.005], [7.058, 3.302, 6.11], [8.317, 9.081, 11.158], [3.49, 7.258, 12.469], [5.545, 3.432, 5.494], [0.199, 7.421, 8.007], [9.566, 2.961, 12.067], [1.358, 7.5, 18.114], [4.478, 3.594, 18.643], [4.102, 3.706, 20.985], [0.221, 3.708, 22.46], [5.483, 8.868, 18.421], [3.024, 7.018, 17.105], [5.518, 5.461, 20.503], [2.988, 5.456, 20.697], [2.662, 0.204, 22.508], [6.724, 7.37, 18.175], [6.766, 1.955, 22.086], [0.299, 5.636, 18.337], [8.24, 5.456, 20.698], [6.767, 8.954, 22.086], [4.51, 5.649, 16.804], [9.457, 0.251, 18.912], [10.425, 4.124, 14.09], [7.912, 7.204, 22.51], [5.471, 3.709, 22.458], [5.515, 1.958, 20.5], [3.471, 3.671, 16.896], [1.517, 8.953, 22.087], [9.397, 9.252, 16.676], [9.854, 3.717, 18.686], [1.517, 5.454, 22.088], [4.104, 7.206, 20.987], [6.962, 2.147, 16.664], [9.308, 7.12, 14.132], [1.517, 1.955, 22.086], [0.221, 0.208, 22.459], [1.367, 10.416, 18.254], [9.354, 3.706, 20.986], [9.353, 7.207, 20.986], [0.22, 7.21, 22.462], [0.266, 1.959, 20.502], [9.507, 7.144, 18.901], [4.321, 0.257, 18.882], [0.321, 6.034, 14.765], [5.967, 5.55, 18.236], [2.989, 8.955, 20.698], [2.011, 2.254, 17.393], [8.351, 3.682, 16.945], [7.912, 0.204, 22.508], [2.111, 5.067, 17.607], [8.124, 0.262, 16.524], [7.079, 3.742, 18.58], [2.662, 7.202, 22.51], [2.988, 1.957, 20.697], [6.752, 10.463, 18.015], [8.239, 8.956, 20.698], [2.954, 0.262, 17.122], [2.663, 3.705, 22.511], [9.955, 5.296, 16.52], [9.353, 0.206, 20.985], [9.514, 1.864, 16.762], [5.791, 1.897, 18.34], [4.552, 3.684, 15.205], [4.102, 0.206, 20.985], [5.47, 0.21, 22.458], [0.268, 5.46, 20.503], [8.239, 1.957, 20.696], [5.47, 7.209, 22.461], [10.379, 8.933, 18.329], [0.267, 8.959, 20.502], [2.033, 10.473, 15.376], [4.245, 7.172, 18.905], [6.768, 5.454, 22.087], [5.518, 8.959, 20.503], [1.952, 6.87, 15.434], [7.061, 5.147, 16.446], [7.913, 3.704, 22.51], [0.272, 1.769, 18.332], [7.03, 0.042, 14.939], [6.13, 4.945, 14.461], [6.599, 7.126, 13.667], [1.653, 3.48, 12.457], [4.444, 1.647, 16.742], [5.874, 3.083, 12.931], [2.326, 2.191, 13.961], [4.899, 8.74, 13.044], [5.61, 1.688, 14.679], [3.992, 8.904, 16.935]]}, "structure_after_r2SCAN": {"cell_angstrom": [10.5, 10.5, 28.0], "elements": "O Si Si O O Si Si O O Si O O Si O O O O O Si O O O O O O O O O Si O O Si O O O Si Si O O O Si O O O Si O O Si O O Si Si Si O Si O O O O Si O O Si Si Si O Si Si O O O O O O Hf O Hf Hf O O O O Hf Hf O Hf O O O O O O Hf Hf O O Hf Hf O O Hf O O Hf Hf O O O O Hf Hf O O Hf O O Hf O O O O O Hf O O Hf O Hf O Hf O O O O Hf O O O Hf O O O O Hf O Sm O Sm O O O Sm Sm O", "tags": "0111010000010110100011110101010100000000111101111010001110010101110110011122112221212211122212112211221222211112112111221212121112222212112211211111111111", "positions_angstrom": [[0.079, 10.281, 7.841], [8.889, 3.685, 13.313], [8.026, 6.708, 12.93], [0.578, 3.476, 9.993], [1.404, 2.57, 7.637], [6.876, 3.719, 9.149], [5.028, 10.358, 7.205], [2.867, 2.865, 5.527], [10.083, 4.404, 7.861], [9.795, 4.608, 6.249], [2.537, 8.238, 8.609], [8.36, 3.472, 9.736], [1.362, 2.436, 6.016], [9.389, 9.669, 12.001], [4.232, 9.529, 11.194], [9.0, 10.304, 5.682], [8.192, 7.406, 11.456], [5.268, 10.115, 8.784], [1.043, 3.939, 8.437], [8.203, 4.44, 5.898], [8.682, 9.221, 9.507], [5.616, 5.191, 11.587], [1.283, 0.278, 12.454], [0.715, 9.204, 10.208], [4.459, 1.349, 6.902], [1.093, 8.193, 12.582], [0.972, 0.906, 5.625], [5.656, 7.637, 10.027], [0.024, 10.211, 6.204], [3.541, 3.374, 11.523], [4.045, 9.175, 6.672], [5.115, 3.558, 11.46], [6.815, 3.069, 7.681], [0.403, 8.743, 5.682], [2.076, 5.134, 8.042], [9.358, 0.05, 8.893], [3.682, 5.298, 8.264], [0.218, 3.483, 5.489], [10.279, 6.094, 5.799], [7.656, 1.917, 5.562], [5.516, 6.045, 10.189], [1.256, 5.581, 12.754], [8.141, 5.052, 12.766], [3.755, 0.079, 13.695], [0.621, 7.326, 6.422], [4.013, 5.544, 9.789], [7.886, 3.118, 14.431], [5.406, 9.279, 10.187], [6.761, 9.638, 11.144], [2.228, 7.192, 6.212], [0.511, 9.484, 11.826], [4.264, 2.882, 6.373], [7.805, 0.562, 6.427], [8.265, 0.832, 7.972], [9.6, 2.731, 10.369], [5.774, 2.995, 10.074], [6.579, 5.324, 9.164], [6.435, 10.212, 6.423], [4.238, 3.925, 7.63], [1.933, 6.886, 12.048], [4.31, 6.599, 7.511], [1.446, 6.751, 10.449], [3.308, 7.849, 7.221], [2.178, 0.498, 13.86], [1.144, 7.883, 9.317], [9.771, 1.174, 9.999], [7.058, 3.302, 6.11], [8.253, 8.979, 11.059], [3.472, 7.038, 12.441], [5.545, 3.432, 5.494], [0.199, 7.421, 8.007], [9.47, 2.829, 11.993], [1.061, 7.098, 17.795], [4.135, 3.268, 18.246], [3.746, 3.307, 20.618], [-0.136, 3.31, 22.093], [5.2, 8.495, 18.072], [2.763, 6.673, 16.787], [5.161, 5.062, 20.136], [2.632, 5.057, 20.33], [2.306, -0.194, 22.141], [6.4, 6.98, 17.889], [6.41, 1.556, 21.719], [0.009, 5.272, 18.0], [7.883, 5.057, 20.331], [6.41, 8.555, 21.719], [4.256, 5.335, 16.407], [9.111, -0.156, 18.533], [10.328, 3.978, 13.98], [7.555, 6.805, 22.143], [5.115, 3.31, 22.091], [5.159, 1.56, 20.133], [3.114, 3.278, 16.46], [1.161, 8.554, 21.72], [9.086, 8.834, 16.322], [9.544, 3.325, 18.311], [1.16, 5.056, 21.721], [3.747, 6.807, 20.62], [6.709, 1.764, 16.332], [9.254, 7.094, 13.88], [1.16, 1.556, 21.719], [-0.135, -0.19, 22.092], [1.055, 10.014, 17.924], [8.998, 3.307, 20.619], [8.997, 6.808, 20.619], [-0.136, 6.811, 22.095], [-0.09, 1.561, 20.135], [9.193, 6.757, 18.546], [3.992, -0.133, 18.534], [0.126, 5.913, 14.594], [5.628, 5.154, 17.924], [2.633, 8.556, 20.331], [1.724, 1.861, 17.151], [8.095, 3.317, 16.643], [7.556, -0.194, 22.141], [1.776, 4.717, 17.075], [7.829, -0.152, 16.21], [6.742, 3.31, 18.272], [2.305, 6.804, 22.143], [2.632, 1.558, 20.33], [6.427, 10.096, 17.675], [7.882, 8.557, 20.331], [2.672, -0.091, 16.85], [2.306, 3.306, 22.144], [9.608, 5.07, 16.239], [8.996, -0.192, 20.618], [9.233, 1.454, 16.401], [5.484, 1.565, 17.993], [4.257, 3.417, 14.831], [3.746, -0.192, 20.618], [5.114, -0.189, 22.092], [-0.088, 5.061, 20.136], [7.883, 1.558, 20.329], [5.114, 6.81, 22.094], [10.073, 8.532, 17.978], [-0.089, 8.56, 20.135], [1.681, 10.152, 15.13], [3.916, 6.796, 18.556], [6.411, 5.056, 21.72], [5.161, 8.56, 20.136], [1.761, 6.794, 15.106], [6.814, 4.813, 16.245], [7.556, 3.306, 22.143], [-0.042, 1.356, 17.978], [6.665, -0.455, 14.65], [5.853, 4.855, 14.242], [6.554, 7.02, 13.52], [1.564, 3.338, 12.408], [4.145, 1.332, 16.414], [5.897, 2.96, 12.72], [2.052, 2.082, 14.134], [4.851, 8.656, 13.127], [5.442, 1.482, 14.37], [3.743, 8.55, 16.568]]}, "notes_on_the_results": {"known_limit": "Where our DFT code holds a lanthanide's 4f shell in the core, it uses pslibrary's PAW files with an added f projector. That projector was set by agreement with VASP, so a repeat in VASP isn't wholly independent. "}, "run_times": ["melt and quench of 2 cells with the learned potential PET-MAD, 64 runs (154 atoms): 2,962 to 6,970 s each on 4 vCPUs (AMD EPYC).", "r²SCAN relaxation in our DFT code, 128 runs (154 atoms): 125 to 928 s each on 16 vCPUs (AMD EPYC, Intel Xeon).", "HSE06 single point in our DFT code, 4 runs (154 atoms): 391 to 704 s each on 16 vCPUs (AMD EPYC, Intel Xeon)."]}